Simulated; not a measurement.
{"formula": "Rb4HoTm3Se8", "space_group": "R-3m", "property": "refractive index and optical absorption", "method": {"name": "r²SCAN+rVV10 by independent particles, moved to HSE06's gap, without excitons, local fields, phonons or spin–orbit coupling", "program": "our DFT code", "known_error": "We have no test with 4f electrons held in the core, and in our tests on 54 other crystals with direct gaps over 1.2 eV, it missed the refractive index measured below the gap by 3% on average."}, "notes": ["The 4f electrons of Ho and Tm are held in the core, so every transition from or to them is missing, and the real crystal can absorb light below these onsets.", "The onsets share the error of HSE06's gap. In our tests on six semiconductors with 4f electrons in the core, HSE06's gap was narrower than the measured one, mostly an edge of absorption, by 0.35 eV on average and by up to 0.6.", "The remaining notes are on the crystal's structure and ground state.", "Ho and Tm are calculated as trivalent, with their 4f electrons held in the core, so those moments and levels are left out. Their PAW files are pslibrary's, regenerated with an added f projector that was set by agreement with VASP.", "Tm's empty 4f level may really lie below the conduction band, and narrow the gap.", "The gap in r²SCAN+rVV10 is usually too narrow, unless a real 4f level lies inside it."], "structure": {"cell": {"a": 8.285, "c": 23.657}, "sites": [["Rb", "3a", 0, 0, 0], ["Rb", "9e", 0.5, 0, 0], ["Ho", "3b", 0, 0, 0.5], ["Tm", "9d", 0.5, 0, 0.5], ["Se", "6c", 0, 0, 0.2315], ["Se", "18h", 0.1657, 0.8343, 0.1015]], "relaxed_in": "r²SCAN+rVV10", "starting_structure": "a calculated one from the Alexandria database"}, "values": {"refractive_index_at_long_wavelengths": 2.27, "electronic_permittivity": 5.14, "refractive_index_at_589_nm": 2.4, "refractive_index_at_589_nm_by_polarisation": {"across c": 2.45, "along c": 2.31}, "birefringence_at_long_wavelengths": 0.098, "birefringence_at_589_nm": 0.135, "abbe_number": null, "onset_of_direct_absorption_at_1_per_μm_eV": 3.57, "onset_above_band_gap_eV": 0.83, "onset_of_direct_absorption_at_10_per_μm_eV": 3.64, "direct_absorption_at_589_nm_per_μm": 0, "efficiency_of_an_ideal_solar_cell_0.5_μm_thick_by_direct_absorption_percent": 0.8}, "ground_state": {"method": "r²SCAN+rVV10", "program": "our DFT code", "energy_above_hull_meV_per_atom": 0, "magnetic_order_without_4f_moments": "none"}, "notes_on_the_results": {"notes": ["Every transition is moved up by 0.47 eV, which makes the least direct gap 2.74 eV, as in HSE06. That is also its band gap. The calculated cell is nearly 4 copies of a smaller one, whose bands it folds together, so the least direct gap here may be an indirect gap of that smaller cell.", "The transition across r²SCAN+rVV10's least direct gap, at Γ in this cell's folded zone, is forbidden or nearly so: its Kane energy 2|p|²/m is under 0.01 eV. The first transition at that point whose mean Kane energy is 1 eV or more lies 0.86 eV higher.", "Direct absorption that is under 1 per μm, but can still matter in a thick piece, begins at the least direct gap of 2.74 eV.", "The polarisations' onsets lie close together: their spread, from where one reaches 1 per μm to where all do, is 0.01 eV.", "Up to 10 eV, the mean ε₂, smoothed by 0.1 eV, has peaks of 9.3 at 4.2 eV, 7.8 at 6.6 eV, 7.7 at 7.4 eV and 3.5 at 9.6 eV.", "The mean index rises by 0.1185 from 656 to 486 nm, for an Abbe number of 11.8, which doesn't count, since the crystal absorbs at or near those wavelengths.", "Sunlight (AM1.5G) offers 3.6 mA/cm² above the band gap of 2.74 eV, of which a film 500 nm thick on a mirror, with no reflection at its front, absorbs 0.4. With only the radiative loss of a perfect absorber with that gap, a film's efficiency would be 0.8%."]}, "run_times": {"this_property": ["Our DFT code, HSE06 single point with band energies (16 atoms, 25 k-points, bands at 2 k-points): 2.8 min on 16 vCPUs (Intel Xeon).", "Our DFT code, r²SCAN+rVV10 single point with independent-particle optics (16 atoms, 50 k-points, 207 bands, k·p interpolation between the k-points): 89 s on 4 vCPUs (Intel Xeon).", "Our DFT code, r²SCAN+rVV10 single point with independent-particle optics (16 atoms, 50 k-points, 1 k-point for the optics, 50 empty bands): 73 s on 4 vCPUs (Intel Xeon).", "Together these used 55 vCPU-minutes."]}}